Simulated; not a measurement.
{"material": "amorphous Al₀.₉Pr₀.₁O₁.₅ on 4H-SiC", "family": "amorphous insulators on GaN and silicon carbide", "design": {"channel": "4H-SiC", "host": "Al", "guest": "Pr", "share": 0.1, "nitrogen": 0}, "what": "one periodic stack of amorphous Al₀.₉Pr₀.₁O₁.₅ and 4H-SiC(0001), with two interfaces", "formula": "Al40Pr4C120H24O78Si120", "method": "Quenched from the melt with the learned potential PET-MAD, and partly relaxed in r²SCAN (our DFT code) with the channel's inner planes held. The barriers use this stack's line-up, HSE06 edges for the channel, and dielectric-dependent PBE0 edges for the vibrating glass. The channel is two mirrored halves, whose backs are capped with hydrogen and face each other across a gap.", "check_against_measurements": {"summary": "Barriers for holes were compared with 18 photoemission values from three groups, mostly of simple oxides on GaN. A change of insulator within one group's values was 0.63 eV off, against 1.03 eV for predicting no change, but among the metal oxides alone it was hardly better than predicting no change. Barriers for electrons failed the same check (1.6 eV off, no better than no change), and oxynitrides, the interface's own dipole and the other properties are unchecked.", "properties": {"barrier for holes": {"bar": "missed, with an error in a change of 0.63 eV, where 0.5 was allowed and predicting no change gives 1.03", "least_change_taken_as_resolved": "0.65 eV"}}, "failed": {"barrier for electrons": "an error in a change of 1.63 eV, against a bar of 0.50 and 1.60 for predicting no change"}}, "known_limit": "Against 12 measured cases on GaN and SiC, ten of this method's conduction edges were within about 0.8 eV, as often high as low. MgO's was about 3 eV too low, and that of an oxide of Al and Ti 1.5 eV too high. So a change in the barrier for electrons between insulators was no better than predicting none. Where our DFT code holds a lanthanide's 4f shell in the core, it uses pslibrary's PAW files with an added f projector. That projector was set by agreement with VASP, so a repeat in VASP isn't wholly independent.", "caveats": ["The learned potential treated Pr as La. DFT has Pr with its 4f shell in the core, so the edges leave out any 4f levels.", "By our own rule, a cell is partly crystallised if its cations' strongest Bragg peak is over half a perfect crystal's. Glassy ones have 0.15 to 0.4 of it, and some lie between.", "The hybrid's gaps of these glasses can miss those of real films by about 2 eV either way. Silica's is 9.9 eV against a measured 8.9 (Afanas'ev and Stesmans, 2000), and MgO's barriers on GaN are 2.3 eV for holes and 0.1 for electrons, against a measured 1.2 and 2.8 (Supardan and colleagues, 2019)."], "against_photoemission": "This very pair wasn't compared. In the check's Al₂O₃ on 4H-SiC, the insulator's conduction edge over the channel's valence edge is 0.82 eV below one group's measured value, and the barrier for holes is 0.71 eV above one group's measured value. This design may miss by another amount.", "quench_ps": 13.8, "partly_crystallised": false, "strongest_bragg_peak_of_the_cations": 0.216, "barriers_ev": {"electrons": 0.891, "holes": 2.961}, "r2scan_gap_at_one_k_point_ev": 2.87, "largest_force_left_ev_angstrom": 0.106, "structure_from_learned_potential": {"lattice_angstrom": [[9.228, 5.328, 0.0], [-9.228, 5.328, 0.0], [0.0, 0.0, 44.956]], "sites_fractional": [["Si", 0.9984, 0.4986, 0.6074], ["Si", 0.1646, 0.8353, 0.6108], ["Si", 0.9977, 0.0011, 0.6115], ["Si", 0.1706, 0.3372, 0.61], ["Si", 0.3295, 0.6679, 0.608], ["Si", 0.3385, 0.1687, 0.6111], ["Si", 0.4984, 0.504, 0.6097], ["Si", 0.6641, 0.8318, 0.6097], ["Si", 0.5002, 0.0013, 0.6084], ["Si", 0.6655, 0.3325, 0.6081], ["Si", 0.8288, 0.658, 0.6108], ["Si", 0.8331, 0.1697, 0.6089], ["C", 0.164, 0.6694, 0.5953], ["C", 0.3316, 0.9989, 0.5961], ["C", 0.1677, 0.167, 0.5974], ["C", 0.3332, 0.5028, 0.5949], ["C", 0.4989, 0.8332, 0.5956], ["C", 0.4998, 0.3373, 0.5957], ["C", 0.6671, 0.6676, 0.5962], ["C", 0.8311, 0.0004, 0.5965], ["C", 0.6662, 0.1665, 0.5944], ["C", 0.8329, 0.498, 0.5945], ["C", 0.9966, 0.8321, 0.5977], ["C", 0.0012, 0.3327, 0.5955], ["Si", 0.1662, 0.6677, 0.5532], ["Si", 0.3325, 0.9996, 0.5538], ["Si", 0.167, 0.1666, 0.5545], ["Si", 0.3334, 0.5001, 0.5533], ["Si", 0.5, 0.8333, 0.5534], ["Si", 0.4995, 0.3341, 0.5538], ["Si", 0.6669, 0.6668, 0.5538], ["Si", 0.833, 0.9999, 0.5539], ["Si", 0.6667, 0.1666, 0.553], ["Si", 0.8331, 0.4999, 0.5531], ["Si", 0.9994, 0.8331, 0.5545], ["Si", 0.0001, 0.3328, 0.5533], ["C", 0.1667, 0.5, 0.5397], ["C", 0.3333, 0.8333, 0.5397], ["C", 0.1667, 1.0, 0.5397], ["C", 0.3333, 0.3333, 0.5397], ["C", 0.5, 0.6667, 0.5397], ["C", 0.5, 0.1667, 0.5397], ["C", 0.6667, 0.5, 0.5397], ["C", 0.8333, 0.8333, 0.5397], ["C", 0.6667, 1.0, 0.5397], ["C", 0.8333, 0.3333, 0.5397], ["C", 0.0, 0.6667, 0.5397], ["C", 0.0, 0.1667, 0.5397], ["Si", 0.1667, 0.5, 0.4976], ["Si", 0.3333, 0.8333, 0.4976], ["Si", 0.1667, 1.0, 0.4976], ["Si", 0.3333, 0.3333, 0.4976], ["Si", 0.5, 0.6667, 0.4976], ["Si", 0.5, 0.1667, 0.4976], ["Si", 0.6667, 0.5, 0.4976], ["Si", 0.8333, 0.8333, 0.4976], ["Si", 0.6667, 1.0, 0.4976], ["Si", 0.8333, 0.3333, 0.4976], ["Si", 0.0, 0.6667, 0.4976], ["Si", 0.0, 0.1667, 0.4976], ["C", 0.1667, 0.6667, 0.4835], ["C", 0.3333, 0.0, 0.4835], ["C", 0.1667, 0.1667, 0.4835], ["C", 0.3333, 0.5, 0.4835], ["C", 0.5, 0.8333, 0.4835], ["C", 0.5, 0.3333, 0.4835], ["C", 0.6667, 0.6667, 0.4835], ["C", 0.8333, 0.0, 0.4835], ["C", 0.6667, 0.1667, 0.4835], ["C", 0.8333, 0.5, 0.4835], ["C", 0.0, 0.8333, 0.4835], ["C", 0.0, 0.3333, 0.4835], ["Si", 0.1667, 0.6667, 0.4415], ["Si", 0.3333, 0.0, 0.4415], ["Si", 0.1667, 0.1667, 0.4415], ["Si", 0.3333, 0.5, 0.4415], ["Si", 0.5, 0.8333, 0.4415], ["Si", 0.5, 0.3333, 0.4415], ["Si", 0.6667, 0.6667, 0.4415], ["Si", 0.8333, 0.0, 0.4415], ["Si", 0.6667, 0.1667, 0.4415], ["Si", 0.8333, 0.5, 0.4415], ["Si", 0.0, 0.8333, 0.4415], ["Si", 0.0, 0.3333, 0.4415], ["C", 1.0, 0.5, 0.4277], ["C", 0.1667, 0.8333, 0.4277], ["C", 0.0, 0.0, 0.4277], ["C", 0.1667, 0.3333, 0.4277], ["C", 0.3333, 0.6667, 0.4277], ["C", 0.3333, 0.1667, 0.4277], ["C", 0.5, 0.5, 0.4277], ["C", 0.6667, 0.8333, 0.4277], ["C", 0.5, 1.0, 0.4277], ["C", 0.6667, 0.3333, 0.4277], ["C", 0.8333, 0.6667, 0.4277], ["C", 0.8333, 0.1667, 0.4277], ["Si", 1.0, 0.5, 0.3856], ["Si", 0.1667, 0.8333, 0.3856], ["Si", 0.0, 0.0, 0.3856], ["Si", 0.1667, 0.3333, 0.3856], ["Si", 0.3333, 0.6667, 0.3856], ["Si", 0.3333, 0.1667, 0.3856], ["Si", 0.5, 0.5, 0.3856], ["Si", 0.6667, 0.8333, 0.3856], ["Si", 0.5, 1.0, 0.3856], ["Si", 0.6667, 0.3333, 0.3856], ["Si", 0.8333, 0.6667, 0.3856], ["Si", 0.8333, 0.1667, 0.3856], ["C", 0.1667, 0.6667, 0.3715], ["C", 0.3333, 0.0, 0.3715], ["C", 0.1667, 0.1667, 0.3715], ["C", 0.3333, 0.5, 0.3715], ["C", 0.5, 0.8333, 0.3715], ["C", 0.5, 0.3333, 0.3715], ["C", 0.6667, 0.6667, 0.3715], ["C", 0.8333, 0.0, 0.3715], ["C", 0.6667, 0.1667, 0.3715], ["C", 0.8333, 0.5, 0.3715], ["C", 0.0, 0.8333, 0.3715], ["C", 0.0, 0.3333, 0.3715], ["H", 0.1667, 0.6667, 0.3477], ["H", 0.3333, 0.0, 0.3477], ["H", 0.1667, 0.1667, 0.3477], ["H", 0.3333, 0.5, 0.3477], ["H", 0.5, 0.8333, 0.3477], ["H", 0.5, 0.3333, 0.3477], ["H", 0.6667, 0.6667, 0.3477], ["H", 0.8333, 0.0, 0.3477], ["H", 0.6667, 0.1667, 0.3477], ["H", 0.8333, 0.5, 0.3477], ["H", 0.0, 0.8333, 0.3477], ["H", 0.0, 0.3333, 0.3477], ["Si", 0.0092, 0.5084, 0.998], ["Si", 0.1664, 0.8375, 0.0011], ["Si", 0.0012, 0.0052, 0.0016], ["Si", 0.1628, 0.3313, 0.0001], ["Si", 0.3358, 0.6736, 0.0009], ["Si", 0.3326, 0.1723, 0.9968], ["Si", 0.5095, 0.51, 0.9986], ["Si", 0.6683, 0.8408, 0.0015], ["Si", 0.5022, 0.0044, 0.0003], ["Si", 0.6632, 0.3317, 0.9977], ["Si", 0.8349, 0.6717, 0.0007], ["Si", 0.8284, 0.1738, 0.9999], ["C", 0.1702, 0.6732, 0.0146], ["C", 0.334, 0.0056, 0.0125], ["C", 0.1685, 0.1694, 0.0143], ["C", 0.3352, 0.5031, 0.012], ["C", 0.5011, 0.8374, 0.0148], ["C", 0.4998, 0.3383, 0.0122], ["C", 0.6701, 0.6734, 0.0146], ["C", 0.8345, 0.0075, 0.0139], ["C", 0.6644, 0.1699, 0.0149], ["C", 0.835, 0.5021, 0.0115], ["C", 0.0009, 0.837, 0.0147], ["C", 0.9995, 0.3377, 0.0134], ["Si", 0.1671, 0.6676, 0.0563], ["Si", 0.3336, 0.0016, 0.0554], ["Si", 0.1676, 0.1673, 0.056], ["Si", 0.3338, 0.5002, 0.0553], ["Si", 0.5001, 0.8341, 0.0565], ["Si", 0.4997, 0.3339, 0.0549], ["Si", 0.667, 0.6673, 0.0563], ["Si", 0.8335, 0.0017, 0.0561], ["Si", 0.6663, 0.1675, 0.0562], ["Si", 0.8335, 0.4997, 0.0549], ["Si", 0.0002, 0.8337, 0.0565], ["Si", 0.9996, 0.3342, 0.0556], ["C", 0.1667, 0.5, 0.0699], ["C", 0.3333, 0.8333, 0.0699], ["C", 0.1667, 1.0, 0.0699], ["C", 0.3333, 0.3333, 0.0699], ["C", 0.5, 0.6667, 0.0699], ["C", 0.5, 0.1667, 0.0699], ["C", 0.6667, 0.5, 0.0699], ["C", 0.8333, 0.8333, 0.0699], ["C", 0.6667, 1.0, 0.0699], ["C", 0.8333, 0.3333, 0.0699], ["C", 0.0, 0.6667, 0.0699], ["C", 0.0, 0.1667, 0.0699], ["Si", 0.1667, 0.5, 0.112], ["Si", 0.3333, 0.8333, 0.112], ["Si", 0.1667, 1.0, 0.112], ["Si", 0.3333, 0.3333, 0.112], ["Si", 0.5, 0.6667, 0.112], ["Si", 0.5, 0.1667, 0.112], ["Si", 0.6667, 0.5, 0.112], ["Si", 0.8333, 0.8333, 0.112], ["Si", 0.6667, 1.0, 0.112], ["Si", 0.8333, 0.3333, 0.112], ["Si", 0.0, 0.6667, 0.112], ["Si", 0.0, 0.1667, 0.112], ["C", 0.1667, 0.6667, 0.126], ["C", 0.3333, 0.0, 0.126], ["C", 0.1667, 0.1667, 0.126], ["C", 0.3333, 0.5, 0.126], ["C", 0.5, 0.8333, 0.126], ["C", 0.5, 0.3333, 0.126], ["C", 0.6667, 0.6667, 0.126], ["C", 0.8333, 0.0, 0.126], ["C", 0.6667, 0.1667, 0.126], ["C", 0.8333, 0.5, 0.126], ["C", 0.0, 0.8333, 0.126], ["C", 0.0, 0.3333, 0.126], ["Si", 0.1667, 0.6667, 0.168], ["Si", 0.3333, 0.0, 0.168], ["Si", 0.1667, 0.1667, 0.168], ["Si", 0.3333, 0.5, 0.168], ["Si", 0.5, 0.8333, 0.168], ["Si", 0.5, 0.3333, 0.168], ["Si", 0.6667, 0.6667, 0.168], ["Si", 0.8333, 0.0, 0.168], ["Si", 0.6667, 0.1667, 0.168], ["Si", 0.8333, 0.5, 0.168], ["Si", 0.0, 0.8333, 0.168], ["Si", 0.0, 0.3333, 0.168], ["C", 1.0, 0.5, 0.1819], ["C", 0.1667, 0.8333, 0.1819], ["C", 0.0, 0.0, 0.1819], ["C", 0.1667, 0.3333, 0.1819], ["C", 0.3333, 0.6667, 0.1819], ["C", 0.3333, 0.1667, 0.1819], ["C", 0.5, 0.5, 0.1819], ["C", 0.6667, 0.8333, 0.1819], ["C", 0.5, 1.0, 0.1819], ["C", 0.6667, 0.3333, 0.1819], ["C", 0.8333, 0.6667, 0.1819], ["C", 0.8333, 0.1667, 0.1819], ["Si", 1.0, 0.5, 0.224], ["Si", 0.1667, 0.8333, 0.224], ["Si", 0.0, 0.0, 0.224], ["Si", 0.1667, 0.3333, 0.224], ["Si", 0.3333, 0.6667, 0.224], ["Si", 0.3333, 0.1667, 0.224], ["Si", 0.5, 0.5, 0.224], ["Si", 0.6667, 0.8333, 0.224], ["Si", 0.5, 1.0, 0.224], ["Si", 0.6667, 0.3333, 0.224], ["Si", 0.8333, 0.6667, 0.224], ["Si", 0.8333, 0.1667, 0.224], ["C", 0.1667, 0.6667, 0.2381], ["C", 0.3333, 0.0, 0.2381], ["C", 0.1667, 0.1667, 0.2381], ["C", 0.3333, 0.5, 0.2381], ["C", 0.5, 0.8333, 0.2381], ["C", 0.5, 0.3333, 0.2381], ["C", 0.6667, 0.6667, 0.2381], ["C", 0.8333, 0.0, 0.2381], ["C", 0.6667, 0.1667, 0.2381], ["C", 0.8333, 0.5, 0.2381], ["C", 0.0, 0.8333, 0.2381], ["C", 0.0, 0.3333, 0.2381], ["H", 0.1667, 0.6667, 0.2619], ["H", 0.3333, 0.0, 0.2619], ["H", 0.1667, 0.1667, 0.2619], ["H", 0.3333, 0.5, 0.2619], ["H", 0.5, 0.8333, 0.2619], ["H", 0.5, 0.3333, 0.2619], ["H", 0.6667, 0.6667, 0.2619], ["H", 0.8333, 0.0, 0.2619], ["H", 0.6667, 0.1667, 0.2619], ["H", 0.8333, 0.5, 0.2619], ["H", 0.0, 0.8333, 0.2619], ["H", 0.0, 0.3333, 0.2619], ["O", 0.4976, 0.2217, 0.7476], ["Pr", 0.9121, 0.2412, 0.7787], ["Al", 0.5507, 0.7102, 0.8782], ["Al", 0.1408, 0.7473, 0.8781], ["O", 0.0016, 0.9991, 0.9651], ["O", 0.5769, 0.5427, 0.7606], ["O", 0.633, 0.0193, 0.9155], ["O", 0.353, 0.8099, 0.9167], ["Al", 0.6859, 0.0303, 0.7226], ["Al", 0.3124, 0.1325, 0.9223], ["O", 0.0096, 0.2198, 0.6913], ["O", 0.7609, 0.1997, 0.7413], ["O", 0.693, 0.6894, 0.8674], ["O", 0.1832, 0.363, 0.6459], ["O", 0.1857, 0.807, 0.8051], ["Al", 0.7342, 0.2967, 0.8717], ["O", 0.0514, 0.5363, 0.963], ["O", 0.7112, 0.6184, 0.696], ["Al", 0.8161, 0.6511, 0.8539], ["O", 0.0298, 0.9437, 0.7038], ["Al", 0.0043, 0.8546, 0.9456], ["O", 0.7826, 0.3324, 0.9097], ["Al", 0.3168, 0.3467, 0.8654], ["O", 0.132, 0.9716, 0.9144], ["O", 0.7884, 0.4702, 0.8533], ["O", 0.8312, 0.1741, 0.6464], ["Al", 0.671, 0.014, 0.6644], ["O", 0.0156, 0.9493, 0.7935], ["O", 0.1078, 0.5771, 0.8641], ["O", 0.1607, 0.8201, 0.6487], ["O", 0.2235, 0.6758, 0.7561], ["O", 0.1501, 0.3221, 0.8473], ["O", 0.9873, 0.1109, 0.7472], ["Al", 0.0126, 0.9588, 0.7456], ["O", 0.3303, 0.0422, 0.6967], ["Al", 0.1581, 0.8943, 0.6882], ["O", 0.3101, 0.6623, 0.6449], ["Al", 0.3179, 0.5165, 0.6673], ["Al", 0.3343, 0.1493, 0.7283], ["O", 0.4634, 0.116, 0.9117], ["Al", 0.6917, 0.7127, 0.9431], ["O", 0.8316, 0.6556, 0.8138], ["Al", 0.9511, 0.034, 0.683], ["O", 0.6528, 0.8332, 0.6472], ["O", 0.578, 0.1636, 0.8542], ["O", 0.6395, 0.3458, 0.8013], ["Al", 0.1419, 0.5766, 0.724], ["O", 0.4485, 0.6276, 0.6937], ["Al", 0.1877, 0.967, 0.7911], ["O", 0.6147, 0.095, 0.6937], ["O", 0.8108, 0.1767, 0.9637], ["O", 0.3422, 0.6927, 0.9636], ["Al", 0.9691, 0.3464, 0.6721], ["O", 0.6912, 0.815, 0.8058], ["O", 0.6613, 0.8417, 0.9644], ["Al", 0.4978, 0.2306, 0.8285], ["Al", 0.3561, 0.9133, 0.825], ["Al", 0.9842, 0.4553, 0.8973], ["O", 0.3502, 0.0724, 0.8122], ["Al", 0.6046, 0.6706, 0.6737], ["O", 0.1473, 0.8269, 0.9633], ["Al", 0.1866, 0.6995, 0.943], ["O", 0.3628, 0.1652, 0.6461], ["O", 0.3226, 0.1726, 0.9606], ["O", 0.9639, 0.4861, 0.7968], ["O", 0.9894, 0.9996, 0.6475], ["O", 0.7666, 0.9724, 0.6935], ["Al", 0.5903, 0.3845, 0.7656], ["Al", 0.5184, 0.8584, 0.9403], ["Al", 0.7317, 0.4672, 0.6722], ["O", 0.6653, 0.3247, 0.6439], ["O", 0.5999, 0.8889, 0.746], ["Al", 0.8145, 0.4822, 0.8132], ["O", 0.9011, 0.3029, 0.8661], ["Al", 0.9598, 0.1861, 0.8535], ["O", 0.8297, 0.0977, 0.8248], ["O", 0.2606, 0.5906, 0.8121], ["O", 0.8508, 0.4006, 0.6915], ["Al", 0.2169, 0.5172, 0.8475], ["O", 0.5393, 0.543, 0.9621], ["O", 0.1295, 0.7185, 0.6999], ["O", 0.5176, 0.0114, 0.6449], ["O", 0.9943, 0.7836, 0.8667], ["O", 0.3117, 0.8882, 0.8636], ["O", 0.1554, 0.5068, 0.6878], ["Pr", 0.473, 0.7049, 0.772], ["O", 0.4899, 0.5264, 0.6464], ["Al", 0.1526, 0.6528, 0.6642], ["O", 0.6445, 0.3056, 0.9624], ["Al", 0.9783, 0.9132, 0.8894], ["O", 0.0855, 0.4024, 0.742], ["Al", 0.11, 0.266, 0.7251], ["O", 0.3024, 0.2743, 0.9014], ["O", 0.5518, 0.7124, 0.9179], ["Al", 0.7276, 0.6154, 0.7349], ["Pr", 0.321, 0.4754, 0.9314], ["O", 0.8568, 0.8254, 0.9193], ["O", 0.0602, 0.6513, 0.9121], ["O", 0.7538, 0.4639, 0.7432], ["O", 0.1991, 0.0048, 0.7526], ["Al", 0.6378, 0.1766, 0.9366], ["Al", 0.6555, 0.9327, 0.8278], ["O", 0.8387, 0.6989, 0.964], ["Al", 0.8376, 0.8007, 0.7934], ["O", 0.5009, 0.9105, 0.8087], ["Al", 0.4709, 0.9669, 0.8905], ["O", 0.5132, 0.9992, 0.9641], ["O", 0.8064, 0.6223, 0.6461], ["O", 0.8518, 0.7817, 0.7531], ["O", 0.1516, 0.3132, 0.9641], ["O", 0.007, 0.4988, 0.6443], ["O", 0.9643, 0.0598, 0.8775], ["O", 0.4323, 0.3355, 0.8416], ["O", 0.5801, 0.3209, 0.6935], ["O", 0.0926, 0.3904, 0.9115], ["Al", 0.4895, 0.1539, 0.6713], ["O", 0.3719, 0.5436, 0.8704], ["Al", 0.7004, 0.3016, 0.7192], ["Al", 0.1457, 0.6332, 0.7916], ["Pr", 0.9528, 0.1544, 0.93], ["O", 0.5668, 0.8722, 0.8639], ["O", 0.2685, 0.2655, 0.7216]]}, "structure_after_r2scan": {"lattice_angstrom": [[9.228, 5.328, 0.0], [-9.228, 5.328, 0.0], [0.0, 0.0, 44.956]], "sites_fractional": [["Si", 0.9978, 0.4961, 0.6079], ["Si", 0.1636, 0.8316, 0.6111], ["Si", 0.9972, 0.998, 0.6117], ["Si", 0.1686, 0.3342, 0.61], ["Si", 0.3294, 0.6654, 0.6082], ["Si", 0.3377, 0.1657, 0.6113], ["Si", 0.4973, 0.5003, 0.6092], ["Si", 0.6634, 0.8288, 0.6096], ["Si", 0.5, 0.9992, 0.6086], ["Si", 0.6651, 0.3301, 0.6082], ["Si", 0.826, 0.6551, 0.6111], ["Si", 0.8323, 0.1665, 0.609], ["C", 0.1636, 0.6666, 0.5955], ["C", 0.3308, 0.996, 0.5963], ["C", 0.1672, 0.1648, 0.5976], ["C", 0.3321, 0.5001, 0.5949], ["C", 0.4982, 0.8311, 0.5957], ["C", 0.4991, 0.3343, 0.5956], ["C", 0.6659, 0.6651, 0.5959], ["C", 0.8308, 0.9978, 0.5965], ["C", 0.6658, 0.1643, 0.5945], ["C", 0.8327, 0.4964, 0.5948], ["C", 0.9957, 0.8291, 0.598], ["C", 0.9998, 0.3304, 0.5955], ["Si", 0.166, 0.6672, 0.5534], ["Si", 0.3323, 0.9989, 0.554], ["Si", 0.167, 0.1663, 0.5546], ["Si", 0.3332, 0.4998, 0.5533], ["Si", 0.4998, 0.8329, 0.5535], ["Si", 0.4994, 0.3336, 0.5538], ["Si", 0.6668, 0.6665, 0.5538], ["Si", 0.8328, 0.9995, 0.554], ["Si", 0.6667, 0.1662, 0.5531], ["Si", 0.8332, 0.4996, 0.5533], ["Si", 0.9992, 0.8324, 0.5547], ["Si", 0.9997, 0.3323, 0.5535], ["C", 0.1667, 0.5, 0.5397], ["C", 0.3333, 0.8333, 0.5397], ["C", 0.1667, 1.0, 0.5397], ["C", 0.3333, 0.3333, 0.5397], ["C", 0.5, 0.6667, 0.5397], ["C", 0.5, 0.1667, 0.5397], ["C", 0.6667, 0.5, 0.5397], ["C", 0.8333, 0.8333, 0.5397], ["C", 0.6667, 1.0, 0.5397], ["C", 0.8333, 0.3333, 0.5397], ["C", 0.0, 0.6667, 0.5397], ["C", 0.0, 0.1667, 0.5397], ["Si", 0.1667, 0.5, 0.4976], ["Si", 0.3333, 0.8333, 0.4976], ["Si", 0.1667, 1.0, 0.4976], ["Si", 0.3333, 0.3333, 0.4976], ["Si", 0.5, 0.6667, 0.4976], ["Si", 0.5, 0.1667, 0.4976], ["Si", 0.6667, 0.5, 0.4976], ["Si", 0.8333, 0.8333, 0.4976], ["Si", 0.6667, 1.0, 0.4976], ["Si", 0.8333, 0.3333, 0.4976], ["Si", 0.0, 0.6667, 0.4976], ["Si", 0.0, 0.1667, 0.4976], ["C", 0.1667, 0.6667, 0.4835], ["C", 0.3333, 0.0, 0.4835], ["C", 0.1667, 0.1667, 0.4835], ["C", 0.3333, 0.5, 0.4835], ["C", 0.5, 0.8333, 0.4835], ["C", 0.5, 0.3333, 0.4835], ["C", 0.6667, 0.6667, 0.4835], ["C", 0.8333, 0.0, 0.4835], ["C", 0.6667, 0.1667, 0.4835], ["C", 0.8333, 0.5, 0.4835], ["C", 0.0, 0.8333, 0.4835], ["C", 0.0, 0.3333, 0.4835], ["Si", 0.1667, 0.6667, 0.4415], ["Si", 0.3333, 0.0, 0.4415], ["Si", 0.1667, 0.1667, 0.4415], ["Si", 0.3333, 0.5, 0.4415], ["Si", 0.5, 0.8333, 0.4415], ["Si", 0.5, 0.3333, 0.4415], ["Si", 0.6667, 0.6667, 0.4415], ["Si", 0.8333, 0.0, 0.4415], ["Si", 0.6667, 0.1667, 0.4415], ["Si", 0.8333, 0.5, 0.4415], ["Si", 0.0, 0.8333, 0.4415], ["Si", 0.0, 0.3333, 0.4415], ["C", 1.0, 0.5, 0.4277], ["C", 0.1667, 0.8333, 0.4277], ["C", 0.0, 0.0, 0.4277], ["C", 0.1667, 0.3333, 0.4277], ["C", 0.3333, 0.6667, 0.4277], ["C", 0.3333, 0.1667, 0.4277], ["C", 0.5, 0.5, 0.4277], ["C", 0.6667, 0.8333, 0.4277], ["C", 0.5, 1.0, 0.4277], ["C", 0.6667, 0.3333, 0.4277], ["C", 0.8333, 0.6667, 0.4277], ["C", 0.8333, 0.1667, 0.4277], ["Si", 1.0, 0.5, 0.3856], ["Si", 0.1667, 0.8333, 0.3856], ["Si", 0.0, 0.0, 0.3856], ["Si", 0.1667, 0.3333, 0.3856], ["Si", 0.3333, 0.6667, 0.3856], ["Si", 0.3333, 0.1667, 0.3856], ["Si", 0.5, 0.5, 0.3856], ["Si", 0.6667, 0.8333, 0.3856], ["Si", 0.5, 1.0, 0.3856], ["Si", 0.6667, 0.3333, 0.3856], ["Si", 0.8333, 0.6667, 0.3856], ["Si", 0.8333, 0.1667, 0.3856], ["C", 0.1667, 0.6667, 0.3715], ["C", 0.3333, 0.0, 0.3715], ["C", 0.1667, 0.1667, 0.3715], ["C", 0.3333, 0.5, 0.3715], ["C", 0.5, 0.8333, 0.3715], ["C", 0.5, 0.3333, 0.3715], ["C", 0.6667, 0.6667, 0.3715], ["C", 0.8333, 0.0, 0.3715], ["C", 0.6667, 0.1667, 0.3715], ["C", 0.8333, 0.5, 0.3715], ["C", 0.0, 0.8333, 0.3715], ["C", 0.0, 0.3333, 0.3715], ["H", 0.1667, 0.6667, 0.3477], ["H", 0.3333, 0.0, 0.3477], ["H", 0.1667, 0.1667, 0.3477], ["H", 0.3333, 0.5, 0.3477], ["H", 0.5, 0.8333, 0.3477], ["H", 0.5, 0.3333, 0.3477], ["H", 0.6667, 0.6667, 0.3477], ["H", 0.8333, 0.0, 0.3477], ["H", 0.6667, 0.1667, 0.3477], ["H", 0.8333, 0.5, 0.3477], ["H", 0.0, 0.8333, 0.3477], ["H", 0.0, 0.3333, 0.3477], ["Si", 0.0083, 0.5046, 0.9983], ["Si", 0.166, 0.8335, 0.0012], ["Si", 0.0015, 0.0031, 0.0017], ["Si", 0.1633, 0.3287, 0.9998], ["Si", 0.3354, 0.6693, 0.0008], ["Si", 0.3328, 0.1682, 0.9974], ["Si", 0.5093, 0.5062, 0.999], ["Si", 0.6678, 0.8373, 0.0015], ["Si", 0.5022, 0.0008, 0.0004], ["Si", 0.6632, 0.3283, 0.9978], ["Si", 0.8345, 0.6688, 0.0011], ["Si", 0.8286, 0.17, 0.9998], ["C", 0.1701, 0.6701, 0.0147], ["C", 0.334, 0.0019, 0.0126], ["C", 0.1687, 0.1671, 0.0144], ["C", 0.3352, 0.5001, 0.0121], ["C", 0.5007, 0.834, 0.0147], ["C", 0.5001, 0.3351, 0.0123], ["C", 0.6697, 0.6708, 0.0148], ["C", 0.8343, 0.0042, 0.0139], ["C", 0.6648, 0.167, 0.0148], ["C", 0.8345, 0.4994, 0.0116], ["C", 0.0012, 0.8349, 0.0148], ["C", 0.9994, 0.3345, 0.0133], ["Si", 0.1672, 0.6672, 0.0562], ["Si", 0.3336, 0.0007, 0.0554], ["Si", 0.1675, 0.1668, 0.056], ["Si", 0.3337, 0.4996, 0.0553], ["Si", 0.4999, 0.8334, 0.0564], ["Si", 0.4997, 0.3333, 0.055], ["Si", 0.6669, 0.667, 0.0563], ["Si", 0.8334, 0.0011, 0.056], ["Si", 0.6663, 0.1669, 0.0561], ["Si", 0.8333, 0.4991, 0.0549], ["Si", 0.0003, 0.8335, 0.0565], ["Si", 0.9994, 0.3334, 0.0555], ["C", 0.1667, 0.5, 0.0699], ["C", 0.3333, 0.8333, 0.0699], ["C", 0.1667, 1.0, 0.0699], ["C", 0.3333, 0.3333, 0.0699], ["C", 0.5, 0.6667, 0.0699], ["C", 0.5, 0.1667, 0.0699], ["C", 0.6667, 0.5, 0.0699], ["C", 0.8333, 0.8333, 0.0699], ["C", 0.6667, 1.0, 0.0699], ["C", 0.8333, 0.3333, 0.0699], ["C", 0.0, 0.6667, 0.0699], ["C", 0.0, 0.1667, 0.0699], ["Si", 0.1667, 0.5, 0.112], ["Si", 0.3333, 0.8333, 0.112], ["Si", 0.1667, 1.0, 0.112], ["Si", 0.3333, 0.3333, 0.112], ["Si", 0.5, 0.6667, 0.112], ["Si", 0.5, 0.1667, 0.112], ["Si", 0.6667, 0.5, 0.112], ["Si", 0.8333, 0.8333, 0.112], ["Si", 0.6667, 1.0, 0.112], ["Si", 0.8333, 0.3333, 0.112], ["Si", 0.0, 0.6667, 0.112], ["Si", 0.0, 0.1667, 0.112], ["C", 0.1667, 0.6667, 0.126], ["C", 0.3333, 0.0, 0.126], ["C", 0.1667, 0.1667, 0.126], ["C", 0.3333, 0.5, 0.126], ["C", 0.5, 0.8333, 0.126], ["C", 0.5, 0.3333, 0.126], ["C", 0.6667, 0.6667, 0.126], ["C", 0.8333, 0.0, 0.126], ["C", 0.6667, 0.1667, 0.126], ["C", 0.8333, 0.5, 0.126], ["C", 0.0, 0.8333, 0.126], ["C", 0.0, 0.3333, 0.126], ["Si", 0.1667, 0.6667, 0.168], ["Si", 0.3333, 0.0, 0.168], ["Si", 0.1667, 0.1667, 0.168], ["Si", 0.3333, 0.5, 0.168], ["Si", 0.5, 0.8333, 0.168], ["Si", 0.5, 0.3333, 0.168], ["Si", 0.6667, 0.6667, 0.168], ["Si", 0.8333, 0.0, 0.168], ["Si", 0.6667, 0.1667, 0.168], ["Si", 0.8333, 0.5, 0.168], ["Si", 0.0, 0.8333, 0.168], ["Si", 0.0, 0.3333, 0.168], ["C", 1.0, 0.5, 0.1819], ["C", 0.1667, 0.8333, 0.1819], ["C", 0.0, 0.0, 0.1819], ["C", 0.1667, 0.3333, 0.1819], ["C", 0.3333, 0.6667, 0.1819], ["C", 0.3333, 0.1667, 0.1819], ["C", 0.5, 0.5, 0.1819], ["C", 0.6667, 0.8333, 0.1819], ["C", 0.5, 1.0, 0.1819], ["C", 0.6667, 0.3333, 0.1819], ["C", 0.8333, 0.6667, 0.1819], ["C", 0.8333, 0.1667, 0.1819], ["Si", 1.0, 0.5, 0.224], ["Si", 0.1667, 0.8333, 0.224], ["Si", 0.0, 0.0, 0.224], ["Si", 0.1667, 0.3333, 0.224], ["Si", 0.3333, 0.6667, 0.224], ["Si", 0.3333, 0.1667, 0.224], ["Si", 0.5, 0.5, 0.224], ["Si", 0.6667, 0.8333, 0.224], ["Si", 0.5, 1.0, 0.224], ["Si", 0.6667, 0.3333, 0.224], ["Si", 0.8333, 0.6667, 0.224], ["Si", 0.8333, 0.1667, 0.224], ["C", 0.1667, 0.6667, 0.2381], ["C", 0.3333, 0.0, 0.2381], ["C", 0.1667, 0.1667, 0.2381], ["C", 0.3333, 0.5, 0.2381], ["C", 0.5, 0.8333, 0.2381], ["C", 0.5, 0.3333, 0.2381], ["C", 0.6667, 0.6667, 0.2381], ["C", 0.8333, 0.0, 0.2381], ["C", 0.6667, 0.1667, 0.2381], ["C", 0.8333, 0.5, 0.2381], ["C", 0.0, 0.8333, 0.2381], ["C", 0.0, 0.3333, 0.2381], ["H", 0.1667, 0.6667, 0.2619], ["H", 0.3333, 0.0, 0.2619], ["H", 0.1667, 0.1667, 0.2619], ["H", 0.3333, 0.5, 0.2619], ["H", 0.5, 0.8333, 0.2619], ["H", 0.5, 0.3333, 0.2619], ["H", 0.6667, 0.6667, 0.2619], ["H", 0.8333, 0.0, 0.2619], ["H", 0.6667, 0.1667, 0.2619], ["H", 0.8333, 0.5, 0.2619], ["H", 0.0, 0.8333, 0.2619], ["H", 0.0, 0.3333, 0.2619], ["O", 0.4995, 0.2042, 0.7485], ["Pr", 0.9118, 0.2254, 0.7784], ["Al", 0.5577, 0.6948, 0.8782], ["Al", 0.1484, 0.7329, 0.8781], ["O", 0.0012, 0.9965, 0.9651], ["O", 0.5817, 0.5262, 0.762], ["O", 0.6314, 0.008, 0.9154], ["O", 0.3511, 0.8039, 0.9166], ["Al", 0.6837, 0.0111, 0.723], ["Al", 0.3138, 0.1225, 0.9233], ["O", 0.0143, 0.2093, 0.6918], ["O", 0.7566, 0.1799, 0.7418], ["O", 0.6946, 0.6622, 0.8693], ["O", 0.1772, 0.359, 0.646], ["O", 0.1919, 0.7882, 0.805], ["Al", 0.7384, 0.2773, 0.8727], ["O", 0.0498, 0.5299, 0.9634], ["O", 0.7098, 0.6009, 0.6968], ["Al", 0.8222, 0.6325, 0.855], ["O", 0.031, 0.9325, 0.7043], ["Al", 0.0035, 0.8504, 0.9464], ["O", 0.7894, 0.3174, 0.9103], ["Al", 0.3211, 0.33, 0.8659], ["O", 0.1337, 0.9624, 0.9154], ["O", 0.7949, 0.4515, 0.8542], ["O", 0.8322, 0.1681, 0.6466], ["Al", 0.6731, 0.0064, 0.6647], ["O", 0.0216, 0.9294, 0.7934], ["O", 0.115, 0.5633, 0.8635], ["O", 0.1591, 0.8121, 0.6493], ["O", 0.2336, 0.6589, 0.7565], ["O", 0.156, 0.3065, 0.8473], ["O", 0.9924, 0.0973, 0.7481], ["Al", 0.016, 0.9439, 0.7467], ["O", 0.3317, 0.0313, 0.6966], ["Al", 0.159, 0.8836, 0.6889], ["O", 0.3106, 0.6576, 0.6452], ["Al", 0.3213, 0.5122, 0.667], ["Al", 0.3382, 0.1358, 0.7289], ["O", 0.4648, 0.1088, 0.9123], ["Al", 0.6914, 0.7067, 0.9433], ["O", 0.839, 0.6374, 0.8148], ["Al", 0.9528, 0.023, 0.6834], ["O", 0.6524, 0.8268, 0.6471], ["O", 0.5804, 0.1425, 0.8556], ["O", 0.6461, 0.3273, 0.8022], ["Al", 0.1463, 0.5639, 0.7246], ["O", 0.4538, 0.6189, 0.6932], ["Al", 0.1945, 0.9482, 0.7909], ["O", 0.6146, 0.0813, 0.6946], ["O", 0.8098, 0.1683, 0.9633], ["O", 0.3417, 0.6849, 0.9632], ["Al", 0.976, 0.3369, 0.6718], ["O", 0.6977, 0.7951, 0.8061], ["O", 0.6588, 0.8344, 0.9643], ["Al", 0.5023, 0.2104, 0.829], ["Al", 0.3629, 0.8944, 0.8246], ["Al", 0.9903, 0.4425, 0.8966], ["O", 0.3576, 0.0536, 0.8119], ["Al", 0.6097, 0.6587, 0.6732], ["O", 0.1441, 0.8183, 0.9635], ["Al", 0.1836, 0.6894, 0.9432], ["O", 0.3626, 0.161, 0.6463], ["O", 0.3229, 0.1643, 0.9613], ["O", 0.9705, 0.4674, 0.7972], ["O", 0.9893, 0.9938, 0.6475], ["O", 0.7694, 0.9632, 0.6934], ["Al", 0.5949, 0.3665, 0.7665], ["Al", 0.5149, 0.8488, 0.9403], ["Al", 0.7319, 0.456, 0.6729], ["O", 0.665, 0.3198, 0.6439], ["O", 0.6088, 0.8678, 0.7458], ["Al", 0.8217, 0.4643, 0.8141], ["O", 0.905, 0.2847, 0.8664], ["Al", 0.9659, 0.171, 0.8531], ["O", 0.8369, 0.0824, 0.8241], ["O", 0.2697, 0.5737, 0.8121], ["O", 0.852, 0.3861, 0.6914], ["Al", 0.2241, 0.5011, 0.8477], ["O", 0.5395, 0.5366, 0.9626], ["O", 0.132, 0.7089, 0.7009], ["O", 0.5191, 0.0085, 0.6453], ["O", 0.9996, 0.7695, 0.8677], ["O", 0.3179, 0.8747, 0.8632], ["O", 0.1592, 0.4996, 0.6881], ["Pr", 0.479, 0.6861, 0.7737], ["O", 0.487, 0.5187, 0.6458], ["Al", 0.1533, 0.6452, 0.6648], ["O", 0.6451, 0.2989, 0.9626], ["Al", 0.9819, 0.9001, 0.8898], ["O", 0.087, 0.3884, 0.742], ["Al", 0.1132, 0.2521, 0.7257], ["O", 0.3057, 0.2638, 0.9025], ["O", 0.5509, 0.7012, 0.9179], ["Al", 0.7293, 0.5979, 0.7356], ["Pr", 0.3289, 0.4662, 0.9307], ["O", 0.8578, 0.819, 0.9196], ["O", 0.0634, 0.6345, 0.9114], ["O", 0.7549, 0.4456, 0.7434], ["O", 0.203, 0.9879, 0.7524], ["Al", 0.643, 0.1667, 0.9381], ["Al", 0.6634, 0.9154, 0.8275], ["O", 0.8381, 0.6958, 0.9646], ["Al", 0.8439, 0.7803, 0.7937], ["O", 0.5074, 0.891, 0.8083], ["Al", 0.4723, 0.9645, 0.8909], ["O", 0.5146, 0.9931, 0.9641], ["O", 0.7948, 0.6158, 0.6464], ["O", 0.8577, 0.7631, 0.7533], ["O", 0.1541, 0.3107, 0.9639], ["O", 0.0073, 0.4945, 0.6448], ["O", 0.9691, 0.0478, 0.8781], ["O", 0.4334, 0.311, 0.8426], ["O", 0.5805, 0.3067, 0.694], ["O", 0.0999, 0.3804, 0.9109], ["Al", 0.4879, 0.1442, 0.6709], ["O", 0.3779, 0.5274, 0.8708], ["Al", 0.7008, 0.2823, 0.7188], ["Al", 0.1526, 0.6141, 0.7919], ["Pr", 0.9576, 0.1491, 0.93], ["O", 0.5784, 0.8545, 0.8629], ["O", 0.273, 0.2536, 0.7237]]}, "definitions": "The barrier for holes is the channel's valence edge less the insulator's, and that for electrons is the insulator's conduction edge less the channel's. By our own rule, the glass's valence edge passes over one filled level for every 20 anions, which in oxides usually puts it 0.2 to 0.7 eV under the highest, and with nitrogen can put it further. Its conduction edge passes over up to as many empty levels that are spread over fewer than ten atoms.", "run_times": ["r²SCAN and HSE06 on the channel's crystal in our DFT code (8 atoms): 8 s on 16 vCPUs (Intel Xeon).", "melt, quench and vibrations of the glass with PET-MAD, 6 runs (120 atoms): 2,309 to 3,077 s each on 4 vCPUs (AMD EPYC).", "r²SCAN relaxation of the glass in our DFT code, 6 runs (120 atoms): 86 to 641 s each on 16 vCPUs (AMD EPYC, Intel Xeon).", "levels of the glass in our DFT code, once with HSE06 and twice with dielectric-dependent PBE0, 6 runs (120 atoms): 146 to 392 s each on 16 vCPUs (AMD EPYC, Intel Xeon).", "melt and quench of the insulator on the channel with PET-MAD, 10 runs (290 atoms): 682 to 1,990 s each on 16 vCPUs (AMD EPYC, Intel Xeon).", "r²SCAN relaxation of the stack in our DFT code, 10 runs (386 atoms): 260 to 548 s each on 16 vCPUs (Intel Xeon)."]}